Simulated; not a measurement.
{"formula": "BiSCl", "space_group": "Pnma", "property": "the band gap in LAK, TASK, mTASK or HLE17, semilocal stand-ins for a hybrid", "method": {"name": "a meta-GGA made for gaps, starting from the crystal as relaxed in r²SCAN+rVV10", "program": "VASP 6.6.1", "settings": {"functional": "LAK"}, "run_in": "LAK", "in_general": "Each meta-GGA is self-consistent on the ground state's structure and magnetic order, without spin–orbit coupling. In our tests against measured gaps, mean errors for s–p semiconductors and wide-gap insulators were: TASK +0.1 and −0.5 eV, mTASK +0.4 and +0.5, LAK −0.2 and −2.4, HLE17 −0.3 and −1.7, and r²SCAN −0.6 and −2.5. All were low for oxides with empty d shells, and TASK averaged −0.7 in oxides and fluorides. VASP gives the levels, and our own scripts find the band edges. Any check in GPAW calls Libxc through a wrapper of our own for LAK and HLE17, and makes some of its PAW files afresh."}, "structure": {"cell": {"a": 7.815, "b": 3.99, "c": 9.898}, "sites": [["Bi", "4c", 0.1394, 0.25, 0.1342], ["S", "4c", 0.3225, 0.25, 0.451], ["Cl", "4c", 0.0175, 0.25, 0.6909]], "relaxed_in": "r²SCAN+rVV10", "starting_structure": "a measured one from the Crystallography Open Database"}, "values": {"band_gap_in_LAK_in_eV": 2.43, "excess_of_the_least_direct_gap_over_the_band_gap_in_LAK_in_eV": 0.08}, "notes_on_the_results": {"notes": ["Band gap in LAK, by VASP, on the structure that r²SCAN+rVV10 gave: 2.43 eV, indirect, from a point near k = (0, 0.19, 0) to Γ. At their nearest, the two edges' k-points lie 0.30 Å⁻¹ apart. The least direct gap is 2.50 eV, at Γ. Here k is in the reciprocal axes of the conventional cell.", "Band gap in r²SCAN+rVV10 itself, by our DFT code in the ground state: 2.13 eV, indirect, from a point near k = (0, 0.19, 0) to Γ."]}, "run_times": {"this_calculation": ["VASP, LAK ground state and band-edge search (12 atoms, 36 k-points): 3.9 min on 16 vCPUs (Intel Xeon)."]}}